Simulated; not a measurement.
{"formula": "Er2PoS2", "space_group": "Immm", "property": "relaxed structure and formation energy", "method": {"name": "r²SCAN+rVV10", "program": "our DFT code", "known_error": "On compounds with a large volume per atom in our tests, it missed measured formation enthalpies by 0.06 eV per atom and volumes by 1.7% on average."}, "notes": ["DFT took every step of the relaxation. No distortion of lower symmetry was looked for, except any that an order of spins or orbitals brings, so the crystal may be unstable against one.", "The values with spin–orbit coupling rest on a further run, with no atom moved. All the others leave it out. In our tests on six compounds, our DFT code and VASP differed by 0.01 eV per atom on average in the coupling's effect on the formation energy.", "The hull is built from a list of measured and predicted phases of these elements, in the same method. Most of those were relaxed by a learned potential and then loosely by DFT, which in a few left the potential's cell as it was.", "The density takes Po's mass number as 209.", "Nearly all the compounds of Po from which the hull is built are copies of like elements' compounds, so a missing competing phase is likelier than usual.", "Er is calculated as trivalent, with its 4f electrons held in the core, so their moment and levels are left out. Its PAW file is pslibrary's, regenerated with an added f projector that was set by agreement with VASP.", "Holding 4f in the core leaves false steps in formation energy from one lanthanide to the next. The energy above the hull mostly cancels these steps. A frozen 4f shell overstates the lanthanides' contraction. In our r²SCAN tests against measured cells, insulators' volumes were typically 2% too large with Pr or Nd and 1 to 2% too small with Dy to Tm, against 0.5% too large with Y, La or Lu.", "Polonium has no stable isotope, so this crystal is radioactive.", "Without spin–orbit coupling, the gap in r²SCAN+rVV10 of a compound of Pb, Bi or Po can be far wider than the real one, as it is in PbTe and Bi₂Te₃.", "With spin–orbit coupling a gap in r²SCAN+rVV10 is usually too narrow, so it needn't be nearer the real one than the gap without.", "Its values with spin–orbit coupling are our DFT code's without it, plus the changes that VASP finds in r²SCAN, since our DFT code can't add it with our PAW files that hold 4f electrons in the core."], "values": {"formation_energy_eV_per_atom": -2.032, "energy_above_hull_meV_per_atom": 19, "band_gap_eV": 1.77, "gap_is_direct": false, "least_direct_gap_eV": 2.07, "density_g_per_cm3": 6.83, "volume_Å3_per_atom": 29.55, "magnetic_order_without_4f_moments": "none", "formation_energy_with_spin_orbit_eV_per_atom": -1.983, "band_gap_with_spin_orbit_eV": 1.4, "least_direct_gap_with_spin_orbit_eV": 1.86, "dimensions_of_bonding": 3, "is_polar": false, "nearest_neighbours_Å": {"Er–S": 2.68, "Er–Po": 3.09}, "neighbours": {"Er": "4 S (2 at 2.68 and 2 at 2.70 Å) and 2 Po at 3.09 Å [ErS₄, all to one side, with angles of 84, 101 and 161°]", "Po": "4 Er at 3.09 Å [square, angles 85 to 95°]", "S": "4 Er (2 at 2.68 and 2 at 2.70 Å)"}, "shortest_distances_of_other_pairs_Å": {"Er–Er": 4.0}, "lowest_mixture_of_other_formulas": [{"formula": "Er2S3", "space_group": "Pnma", "share_of_atoms": 0.667, "formation_energy_eV_per_atom": -2.423, "structure_is_from": "the Materials Project"}, {"formula": "Er2Po3", "space_group": "Fddd", "share_of_atoms": 0.333, "formation_energy_eV_per_atom": -1.308, "structure_is_by_analogy": true}], "energy_above_that_mixture_meV_per_atom": 19}, "structure": {"cell": {"a": 4.165, "b": 5.28, "c": 13.438}, "sites": [["Er", "4i", 0, 0, 0.1697], ["Po", "2b", 0, 0.5, 0.5], ["S", "4j", 0.5, 0, 0.2972]], "relaxed_in": "r²SCAN+rVV10", "before_relaxation": {"source": "a guess, made by putting other elements into another crystal's structure, with its cell estimated from like compounds, by learned potentials and a fit to DFT's volumes", "space_group": "Immm", "cell": {"a": 4.179, "b": 5.278, "c": 13.472}, "sites": [["Er", "4i", 0, 0, 0.1672], ["Po", "2b", 0, 0.5, 0.5], ["S", "4j", 0.5, 0, 0.2977]]}}, "notes_on_the_results": {"notes": ["Through its 4 S, Er shares edges with 4 Er, and corners with 4 Er (Er–S–Er 101 to 161°). That count leaves out Po.", "The formation energy is relative to hcp Er (taken without spin, though weak 5d moments would lower that metal by about 20 meV per atom in r²SCAN with 4f frozen), simple cubic Po and orthorhombic S₈.", "Another structure of this formula, one built by analogy with a form of Nd₂TeS₂, in space group P-3m1, lies 6 meV per atom above the crystal.", "The relaxed crystal is itself among the listed phases, one built by analogy with a form of Er₂TeS₂.", "No moments survive from a start with parallel spins.", "The band gap is indirect, from Γ to a point near k = (0.27, 0, 1). The least direct gap lies at a point near k = (0.33, 0, 1). Here k is in the reciprocal axes of the conventional cell.", "In VASP's r²SCAN, the gap with spin–orbit coupling is 1.44 eV, against 1.81 eV without it. Its band edges weren't searched for again with spin–orbit coupling, so its gap with that may be too wide."]}, "run_times": {"relaxation_and_ground_state": ["Our DFT code, r²SCAN+rVV10 single point, 2 runs (5 atoms): 18 s (240 k-points) and 28 s (72 k-points, spin-polarised) on 4 vCPUs (Intel Xeon).", "Our DFT code, r²SCAN+rVV10 relaxation (5 atoms, 72 k-points, 8 steps): 90 s on 4 vCPUs (Intel Xeon).", "Our DFT code, r²SCAN+rVV10 single point with band energies, 3 runs (5 atoms, 72 k-points): from 15 s (bands at 11 k-points) to 25 s (bands at 79 k-points) on 4 vCPUs (Intel Xeon), summing to 60 s."]}}